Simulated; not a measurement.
{"formula": "Mo2Se3S", "space_group": "P3m1", "property": "Pockels effect", "method": {"name": "r²SCAN perturbation theory for χ⁽²⁾, the Raman tensors and the Born charges, and r²SCAN+rVV10 finite displacements for the vibrations at Γ, in a clamped cell at 0 K and at low optical frequency", "program": "The DFT code, with our own scripts for combining those by Veithen, Gonze and Ghosez's formula", "known_error": "In our tests on three crystals whose gaps in r²SCAN are under 1.5 eV, CdSe's r was 0.9 times the measured one, GaAs's 1.4 times, and CuCl's had the wrong sign."}, "notes": ["r is in Voigt's notation, with x along a and z along c. Symmetry gives the entries that aren't listed, and all change sign in the inverted crystal.", "Each largest value is over all polarisations of the light and directions of the field. The field's sense, which isn't given, is the one that makes r positive, and its parts' signs follow that.", "A field E changes the refractive index n by −n³rE/2."], "caution": "The crystal's structure or ground state is in some doubt; see the notes after the results.", "values": {"largest_r_pm_per_V": 2.54, "largest_n3r_pm_per_V": 42.6, "largest_n3r_over_the_permittivity_along_the_field_pm_per_V": 6.44, "of_the_largest_r": {"light_polarised": "along c", "field": "along c", "electrons_part_pm_per_V": 2.3, "ions_part_pm_per_V": 0.24, "clamped_permittivity_along_the_field": 6.62, "vibrations_that_give_most": [{"frequency_cm-1": 294, "part_pm_per_V": 0.25, "kinetic_energy": "61% on Se, 21% on Mo and 18% on S"}, {"frequency_cm-1": 437, "part_pm_per_V": -0.08, "kinetic_energy": "66% on S and 32% on Mo"}, {"frequency_cm-1": 246, "part_pm_per_V": 0.06, "kinetic_energy": "100% on Se"}]}, "r_pm_per_V": {"r33": 2.54, "r22": 0.09, "r51": 0.07, "r13": 0.05}, "electrons_parts_pm_per_V": {"r33": 2.3, "r22": 0.08, "r51": 0.05, "r13": 0.02}, "ions_parts_pm_per_V": {"r33": 0.24, "r22": 0.0, "r51": 0.02, "r13": 0.03}, "refractive_indices_for_light_polarised": {"across c": 3.971, "along c": 2.561}}, "structure": {"cell": {"a": 3.271, "c": 12.923}, "sites": [["Mo", "1a", 0, 0, 0], ["Mo", "1b", "1/3", "2/3", 0.4902], ["Se", "1a", 0, 0, 0.361], ["Se", "1a", 0, 0, 0.6193], ["Se", "1b", "1/3", "2/3", 0.8699], ["S", "1b", "1/3", "2/3", 0.117]], "relaxed_in": "r²SCAN+rVV10", "starting_structure": "a calculated one from the Open Quantum Materials Database"}, "ground_state": {"method": "r²SCAN+rVV10", "program": "dft", "energy_above_hull_meV_per_atom": 7, "magnetic_order": "none"}, "notes_on_the_results": {"notes": ["The electrons' response keeps r²SCAN's own gap, which is about 1.1 eV on its k-mesh, though a mesh can miss the band edges. The cell is clamped, as above its acoustic resonances, so the part that a piezoelectric strain adds is left out.", "The product n³r is largest for about the same light and field as r.", "The ratio of n³r to the clamped permittivity along the field is largest for about the same light and field as r.", "The remaining notes are on the crystal's structure and ground state.", "At its size, the gap in r²SCAN+rVV10 is typically 20 to 40% too narrow, by our tests, and can be under half the real one."]}, "run_times": {"this_property": ["r²SCAN DFPT Raman tensors and χ⁽²⁾ with their ground state (6 atoms, 98 k-points, 363-point k-mesh for the density and further k-points of its own for the field's response): 84 s on 16 vCPUs (AMD EPYC).", "r²SCAN+rVV10 finite-difference Γ-point phonons with their ground state (6 atoms, 225 k-points): 26 s on 16 vCPUs (AMD EPYC).", "r²SCAN DFPT permittivity and Born charges with their ground state (6 atoms, 225 k-points, further k-points of its own for the field's response): 12 s on 16 vCPUs (AMD EPYC).", "Together these used 33 vCPU-minutes."]}}